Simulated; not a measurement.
{"formula": "PdSCl2", "space_group": "P-1", "property": "electric field gradients and quadrupole couplings", "method": {"name": "r²SCAN+rVV10", "program": "dft", "known_error": "In our tests on 74 crystals, 83 quadrupole couplings of various elements lay typically 10% from the measured ones, and within 25% four times in five, though small ones can be far off."}, "notes": ["The gradients are for atoms at rest. Vzz is the tensor's principal value of largest size. A coupling is the size of eQVzz/h, for the isotope's tabulated quadrupole moment Q (Stone, IAEA, INDC(NDS)-0833, 2021). A site's number counts its element's sites in the structure's order.", "The remaining notes are on the crystal's structure and ground state.", "In our tests on compounds of Rh, Ir, Pd, Pt or Au with oxygen or a halogen, the gap in r²SCAN+rVV10 was typically 30 to 50% narrower than HSE06's, which may itself be too wide."], "values": {"sites": {"Pd": {"Vzz_1e21_V_per_m2": null}, "S": {"Vzz_1e21_V_per_m2": 23.6, "asymmetry": 0.18, "isotope": "33S", "quadrupole_coupling_size_MHz": 39.7, "highest_NQR_line_MHz": 19.9}, "Cl1": {"Vzz_1e21_V_per_m2": 37.9, "asymmetry": 0.02, "Vzz_axis": "towards a neighbouring S", "isotope": "35Cl", "quadrupole_coupling_size_MHz": 74.8, "highest_NQR_line_MHz": 37.4}, "Cl2": {"Vzz_1e21_V_per_m2": -12.1, "asymmetry": 0.4, "Vzz_axis": "at 87° to its shortest bond (to Pd)", "isotope": "35Cl", "quadrupole_coupling_size_MHz": 23.9, "highest_NQR_line_MHz": 12.3}}}, "structure": {"cell": {"a": 3.979, "b": 6.421, "c": 7.63, "alpha": 69.77, "beta": 79.67, "gamma": 78.66}, "sites": [["Pd", "2i", 0.2542, 0.2553, -0.0001], ["S", "2i", 0.1274, 0.4838, 0.1798], ["Cl", "2i", 0.1556, 0.693, 0.5803], ["Cl", "2i", 0.3871, 0.0348, 0.7935]], "relaxed_in": "r²SCAN+rVV10", "starting_structure": "a calculated one, made by putting other elements into a structure from the Materials Project or the Crystallography Open Database and relaxing it with the learned potential PET-OMat"}, "ground_state": {"method": "r²SCAN+rVV10", "program": "dft", "energy_above_hull_meV_per_atom": 14, "magnetic_order": "none"}, "notes_on_the_results": {"notes": ["In 10²¹ V/m², Vzz comes out as −7.93 (asymmetry 0.35) at Pd. That isn't given as a value, since it's what is left of large parts that cancel, on which our codes have disagreed.", "By Löwdin's projections, Cl1's p orbital along the axis of Vzz holds 1.26 electrons, and the two across it 1.94 each on average; Cl2's p orbital along the axis of Vzz holds 1.94 electrons, and the two across it 1.74 each on average. These counts move charge from anions to cations, so they compare only between sites with like neighbours, and to about 0.03 electron. In our tests such counts followed large changes of a gradient, but not always those of about 10%."]}, "run_times": {"this_property": ["r²SCAN+rVV10 single point with electric field gradients (8 atoms, 240 k-points): 5 s on 16 vCPUs (AMD EPYC).", "r²SCAN+rVV10 single point (8 atoms, 240 k-points): 21 s on 16 vCPUs (Intel Xeon).", "Together these used 6.9 vCPU-minutes."]}}